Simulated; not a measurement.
{"formula": "K3Pr2AcO6", "space_group": "C2/m", "property": "refractive index and optical absorption", "method": {"name": "r²SCAN by independent particles, moved to HSE06's gap, without excitons, local fields, phonons or spin–orbit coupling", "program": "our DFT code", "known_error": "We have no test with 4f electrons held in the core, and in our tests on 54 other crystals with direct gaps over 1.2 eV, it missed the refractive index measured below the gap by 3% on average."}, "notes": ["The 4f electrons of Pr are held in the core, so every transition from or to them is missing, and the real crystal can absorb light below these onsets.", "Coordinates of k are in the reciprocal axes of the conventional cell.", "The remaining notes are on the crystal's structure and ground state.", "Pr is calculated as trivalent, with its 4f electrons held in the core, so their moment and levels are left out. Its PAW file is pslibrary's, regenerated with an added f projector that was set by agreement with VASP.", "Pr's filled 4f level can really lie above the anions' bands, and narrow the gap greatly.", "The gap in r²SCAN is usually too narrow, unless a real 4f level lies inside it.", "With spin–orbit coupling a gap in r²SCAN is usually too narrow, so it needn't be nearer the real one than the gap without.", "The ground state's values with spin–orbit coupling are our DFT code's without it, plus the changes that VASP finds in r²SCAN, since our DFT code can't add it with our PAW files that hold 4f electrons in the core."], "caution": "Some of these results are doubtful; see the notes after them.", "structure": {"cell": {"a": 6.454, "b": 11.181, "c": 6.616, "beta": 108.95}, "sites": [["K", "2a", 0, 0, 0], ["K", "4g", 0, 0.3305, 0], ["Pr", "4h", 0, 0.1665, 0.5], ["Ac", "2d", 0, 0.5, 0.5], ["O", "4i", 0.2223, 0, 0.696], ["O", "8j", 0.2365, 0.3286, 0.6953]], "relaxed_in": "r²SCAN", "starting_structure": "a calculated one from the Alexandria database"}, "values": {"refractive_index_at_long_wavelengths": 1.84, "electronic_permittivity": 3.38, "refractive_index_at_589_nm": 1.87, "refractive_index_at_589_nm_by_polarisation": {"perpendicular to the ab plane": 1.81, "along a": 1.9, "along b": 1.9}, "birefringence_at_long_wavelengths": 0.088, "birefringence_at_589_nm": 0.096, "abbe_number": 36, "onset_of_direct_absorption_at_1_per_μm_eV": 5.06, "onset_above_band_gap_eV": 0.05, "onset_of_direct_absorption_at_10_per_μm_eV": 5.42, "direct_absorption_at_589_nm_per_μm": 0, "efficiency_of_an_ideal_solar_cell_0.5_μm_thick_by_direct_absorption_percent": 0.0}, "ground_state": {"method": "r²SCAN", "program": "our DFT code", "energy_above_hull_meV_per_atom": 3, "magnetic_order_without_4f_moments": "none"}, "notes_on_the_results": {"notes": ["Every transition is moved up by 0.98 eV, which makes the least direct gap 5.04 eV, as in HSE06. The band gap in HSE06 is 5.01 eV, and without phonons nothing is absorbed between the two.", "The transition across r²SCAN's least direct gap, at the zone-boundary point k = (0, 1, 0), is weak: its Kane energy 2|p|²/m is 0.74 eV, as a mean over polarisations. The first transition at that point whose mean Kane energy is 1 eV or more lies 2.74 eV higher.", "Some polarisation reaches 1 per μm at 5.05 eV, and at 5.26 eV all of them do, a spread of 0.21 eV. The first polarisation lies along b and the last nearly perpendicular to the ab plane, 90° apart.", "Up to 12 eV, the mean ε₂, smoothed by 0.1 eV, has peaks of 2.6 at 6.4 eV, 3.9 at 7.6 eV, 4.1 at 9.4 eV and 4.1 at 10.0 eV.", "Spin–orbit coupling, which is left out, narrows the least direct gap by an estimated 0.15 eV, and may move the onsets by as much.", "The onsets share the error of HSE06's gap. In our tests on crystals other than halides to which it gave 4 to 6 eV, HSE06 missed 14 measured band gaps by 0.4 eV on average, nearly always too narrow, and 28 edges of absorption by as much, either way.", "The remaining notes are on the crystal's structure and ground state.", "The ground state's band edges weren't searched for again with spin–orbit coupling, so its gap with that may be too wide."]}, "run_times": {"this_property": ["Our DFT code, HSE06 single point with band energies (12 atoms, 3×3×3 k-mesh, bands at 6 k-points): 2.2 min on 16 vCPUs (Intel Xeon).", "Our DFT code, r²SCAN single point with independent-particle optics, 2 runs (12 atoms, 80 k-points): 33 s (1 k-point for the optics, 47 empty bands) and 6.9 min (67 empty bands, k·p interpolation between the k-points) on 4 vCPUs (Intel Xeon).", "Together these used 65 vCPU-minutes."]}}